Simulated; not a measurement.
{"material": "NiSi on CdS(0001)", "family": "semiconductors under one contact", "design": {"semiconductor": "CdS", "face": "(0001)", "contact": "NiSi"}, "name": "NiSi on CdS(0001)", "semiconductor": "CdS", "semiconductor_face": "(0001)", "contact": "NiSi", "contact_structure": "MnP type", "contact_space_group": "Pnma", "spin": "none, so any magnetic order is left out", "terminating_element": null, "segregated_element": null, "method": "Periodic cells of alternating semiconductor and contact, each with two interfaces and its own orientation of the contact, which takes the strain. The learned potential PET-MAD chose each cell's endings and arrangement. Our DFT code then relaxed all but the semiconductor's middle in r²SCAN (PAW, 480 eV). A barrier joins r²SCAN's Fermi level to the bulk's HSE06 band edges through the electrostatic potential in that middle, with spin–orbit coupling in the valence edge. It is the named face's, and the interface energy is the mean of that face's and the opposite one's. The interface energy is against the bulk semiconductor and the strained contact, whose strain energy is the learned potential's, at the chemical potentials given, which are in the middle of any range that is left free, and against the pure element for any added atoms. That with no reservoir has each cell at the potentials that favour it least, of those that the two crystals allow. A relaxation has settled once its forces are under 0.12 eV/Å and the next step promises under 0.03 eV, or once they are under 0.35 eV/Å and two steps have gained under 0.03 eV.", "check_against_measurements": {"summary": "The calculated electron barriers were compared with 84 published values, for cleanly laid metals and a few silicides on 16 semiconductors, and their difference between two semiconductors under one contact was 0.42 eV off (root mean square), or 0.38 eV without two partly finished cases. Diamond, SiC, GaN and ZnO were then set aside, as their barriers had been 0.6 to 1.2 eV off in separate checks of changing the contact, and on the other eleven it was 0.30 eV off, against 0.58 eV for predicting none, with barriers that were 0.16 eV too low on average, and nearly 0.4 eV on ZnS, ZnTe and CdTe. The difference between two contacts on one III–V crystal was worse than predicting none, and so was that between two nitrides or other such compounds on Si or Ge. On Ge, counting a later comparison, six of the seven contacts that were calculated under 0.35 eV measure 0.49 to 0.60. The ordered alloys, InAs, GaSb, AlSb, AlP, BP, BAs, BeTe, CdSe, the polar faces of CdS, compound contacts on any of these but Si and Ge, hole barriers, interface energies and the effect of changing the face are unchecked.", "properties": {"electron barrier": {"bar": "missed, with an error in a change of 0.42 eV, against a bar of 0.40 and 1.50 for predicting no change, once two partly finished cases are counted", "least_change_taken_as_resolved": "0.45 eV"}}, "failed": {"a barrier's change between two contacts on one III–V crystal": "an error in a change of 0.22 eV, against a bar of 0.40 and 0.17 for predicting no change", "a barrier's change between two nitrides or other such compounds on Si or Ge": "an error in a change of 0.36 eV, against a bar of 0.40 and 0.26 for predicting no change"}}, "notes": ["with one cell, the barrier is that of the arrangement found, and another search could give a different one", "on this polar face the barrier is rough, as the potential's slope in the semiconductor's middle is followed in a straight line to the face", "every interface is clean and at 0 K; the search lets the outer 3 to 4 Å of each crystal mix, which for a reactive metal can take up most or all of the contact, as that may be only 11 Å thick", "the search is short and can miss the lowest arrangement, and the barriers have no image lowering or band bending", "the k-mesh is shifted to leave out the zone's centre, so states at a band's very edge aren't sampled; a negative barrier means that the Fermi level lies in the band, and its size is rough", "VASP supplied the band edges' small steps from the k-mesh to the true extrema, and the spin–orbit shift", "the search could add or remove outer atoms, so the element that meets the contact needn't be the one that usually ends this face"], "caution": "Some of these results are doubtful; see the notes after them.", "electron_barrier_eV": 0.38, "hole_barrier_eV": 1.78, "hse06_band_gap_eV": 2.16, "interface_energy_J_per_m2": 1.28, "interface_energy_with_no_reservoir_J_per_m2": 2.27, "values_are": "means over the cells", "cells_without_a_result": 0, "barrier_standard_error_eV": 0.14, "barrier_standard_error_is": "from the 0.14 eV by which such a contact's cells usually scatter", "chemical_potentials_against_the_elements_eV": {"Cd": -0.81, "S": -0.81, "Ni": -0.48, "Si": -0.48}, "cells": [{"contact_face": "(100)", "contact_strains_percent": [-0.9, -4.9], "area_angstrom2": 105.4, "formula": "Cd48Ni72S57Si60", "electron_barrier_eV": 0.38, "hole_barrier_eV": 1.78, "interface_energy_J_per_m2": 1.28, "rough_electron_barrier_at_the_opposite_face_eV": 0.47, "k_mesh": [4, 4, 1], "largest_force_eV_per_angstrom": 0.107, "relaxation_settled": true, "thickest_mixed_layer_angstrom": 0.0, "contact_atoms": 132, "contact_atoms_over_3.6_angstrom_from_the_semiconductors": 88, "structure_from_the_learned_potential": {"lattice_angstrom": [[-2.085, 10.835, 0.0], [-8.341, -7.223, 0.0], [-4.787, 0.339, 39.772]], "species": ["Ni", "Ni", "Ni", "Ni", "Ni", "Ni", "Ni", "Ni", "Ni", "Ni", "Ni", "Ni", "Si", "Si", "Si", "Si", "Si", "Si", "Si", "Si", "Si", "Si", "Si", "Si", "Ni", "Ni", "Ni", "Ni", "Ni", "Ni", "Ni", "Ni", "Ni", "Ni", "Ni", "Ni", "S", "S", "S", "S", "S", "S", "S", "Cd", "Cd", "Cd", "Cd", "Cd", "Cd", "S", "S", "S", "S", "S", "S", "S", "Cd", "Cd", "Cd", "Cd", "Cd", "Cd", "Cd", "S", "S", "S", "S", "S", "S", "S", "Cd", "Cd", "Cd", "Cd", "Cd", "Cd", "Cd", "S", "S", "S", "S", "S", "S", "S", "Cd", "Cd", "Cd", "Cd", "Cd", "Cd", "Cd", "S", "S", "S", "S", "S", "S", "S", "Cd", "Cd", "Cd", "Cd", "Cd", "Cd", "Cd", "S", "S", "S", "S", "S", "S", "S", "Cd", "Cd", "Cd", "Cd", "Cd", "Cd", "Cd", "S", "S", "S", "S", "S", "S", "S", "Cd", "Cd", "Cd", "Cd", "Cd", "Cd", "Cd", "S", "S", "S", "S", "S", "S", "S", "S", "Ni", "Ni", "Ni", "Ni", "Ni", "Ni", "Ni", "Ni", "Ni", "Ni", "Ni", "Ni", "Si", "Si", "Si", "Si", "Si", "Si", "Si", "Si", "Si", "Si", "Si", "Si", "Ni", "Ni", "Ni", "Ni", "Ni", "Ni", "Ni", "Ni", "Ni", "Ni", "Ni", "Ni", "Si", "Si", "Si", "Si", "Si", "Si", "Si", "Si", "Si", "Si", "Si", "Si", "Ni", "Ni", "Ni", "Ni", "Ni", "Ni", "Ni", "Ni", "Ni", "Ni", "Ni", "Ni", "Si", "Si", "Si", "Si", "Si", "Si", "Si", "Si", "Si", "Si", "Si", "Si", "Ni", "Ni", "Ni", "Ni", "Ni", "Ni", "Ni", "Ni", "Ni", "Ni", "Ni", "Ni", "Si", "Si", "Si", "Si", "Si", "Si", "Si", "Si", "Si", "Si", "Si", "Si"], "cartesian_positions_angstrom": [[-4.569, -2.295, -16.712], [-6.622, 0.035, -16.65], [-8.693, -5.958, -16.608], [-4.525, 6.115, -16.663], [-2.398, 3.616, -16.623], [-8.684, 2.449, -16.624], [-4.038, 8.658, -16.562], [-8.188, -3.449, -16.546], [-8.157, 5.014, -16.567], [-6.062, 2.594, -16.554], [-1.924, 6.195, -16.544], [-4.031, 0.23, -16.532], [-6.6, -2.054, -15.688], [-6.564, 6.521, -15.699], [-4.431, 4.083, -15.671], [-2.373, 10.036, -15.595], [-8.639, 0.401, -15.57], [-2.338, 1.556, -15.529], [-3.522, -1.422, -14.912], [-7.549, -5.086, -14.851], [-3.42, 7.066, -14.901], [-1.319, 4.557, -14.859], [-5.566, 0.97, -14.845], [-7.572, 3.419, -14.875], [-3.014, 3.209, -14.157], [-5.08, 5.707, -14.193], [-5.135, -2.744, -14.13], [-7.108, -0.507, -14.142], [-9.181, 2.056, -14.1], [-0.799, 0.751, -13.937], [-5.536, 3.072, -14.029], [-7.572, 5.502, -14.009], [-3.599, 9.08, -13.993], [-7.641, -3.054, -13.889], [-1.464, 6.576, -13.978], [-3.525, 0.58, -13.87], [-4.119, 2.354, -12.45], [-6.361, -1.654, -12.445], [-6.181, 5.838, -12.255], [-8.574, -4.748, -12.42], [-2.138, -0.537, -12.321], [-8.509, 2.227, -12.012], [-2.123, 6.141, -11.922], [-4.2, 7.633, -11.62], [-6.316, -3.982, -11.317], [-6.329, 3.352, -11.36], [-2.233, 3.707, -11.287], [-8.213, -0.181, -11.213], [0.063, 0.098, -11.164], [-4.188, -0.005, -9.119], [-6.25, -3.654, -8.874], [-4.222, 7.32, -9.036], [-6.226, 3.593, -8.882], [-2.156, 3.634, -8.799], [-8.284, -0.058, -8.728], [-0.013, 0.027, -8.708], [-2.177, 6.099, -8.068], [-6.192, 6.022, -8.057], [-6.082, -1.18, -8.04], [-8.313, 2.391, -8.034], [-4.189, 2.226, -8.038], [-8.381, -4.748, -8.012], [-2.248, -1.134, -8.048], [-8.341, -4.816, -5.5], [-2.085, 6.019, -5.5], [-6.256, -1.204, -5.5], [-8.341, 2.408, -5.5], [-2.085, -1.204, -5.5], [-4.17, 2.408, -5.5], [-6.256, 6.019, -5.5], [-6.256, -3.612, -4.666], [-8.341, 0.0, -4.666], [-4.17, 0.0, -4.666], [-6.256, 3.612, -4.666], [0.0, 0.0, -4.666], [-2.085, 3.612, -4.666], [-4.17, 7.223, -4.666], [-6.256, -3.612, -2.112], [-8.341, 0.0, -2.112], [-4.17, 0.0, -2.112], [-6.256, 3.612, -2.112], [0.0, 0.0, -2.112], [-2.085, 3.612, -2.112], [-4.17, 7.223, -2.112], [-8.341, -4.816, -1.277], [-2.085, 6.019, -1.277], [-6.256, -1.204, -1.277], [-8.341, 2.408, -1.277], [-2.085, -1.204, -1.277], [-4.17, 2.408, -1.277], [-6.256, 6.019, -1.277], [-8.341, -4.816, 1.277], [-2.085, 6.019, 1.277], [-6.256, -1.204, 1.277], [-8.341, 2.408, 1.277], [-2.085, -1.204, 1.277], [-4.17, 2.408, 1.277], [-6.256, 6.019, 1.277], [-6.256, -3.612, 2.112], [-8.341, 0.0, 2.112], [-4.17, 0.0, 2.112], [-6.256, 3.612, 2.112], [0.0, 0.0, 2.112], [-2.085, 3.612, 2.112], [-4.17, 7.223, 2.112], [-6.256, -3.612, 4.666], [-8.341, 0.0, 4.666], [-4.17, 0.0, 4.666], [-6.256, 3.612, 4.666], [0.0, 0.0, 4.666], [-2.085, 3.612, 4.666], [-4.17, 7.223, 4.666], [-8.341, -4.816, 5.5], [-2.085, 6.019, 5.5], [-6.256, -1.204, 5.5], [-8.341, 2.408, 5.5], [-2.085, -1.204, 5.5], [-4.17, 2.408, 5.5], [-6.256, 6.019, 5.5], [-4.102, 2.421, 8.007], [-6.242, -1.18, 8.03], [-6.222, 6.03, 8.044], [-8.386, 2.405, 8.076], [-8.373, -4.852, 8.084], [-2.116, 6.023, 8.092], [-2.048, -1.263, 8.098], [-6.247, 3.595, 8.638], [-4.134, -0.005, 8.711], [-6.274, -3.627, 8.716], [-8.361, -0.005, 8.879], [-2.063, 3.637, 8.931], [-4.16, 7.202, 9.066], [-0.023, -0.018, 9.087], [-2.067, 8.722, 11.078], [-5.989, 3.206, 11.157], [-5.895, -3.386, 11.228], [-3.804, 0.488, 11.235], [-7.976, -0.709, 11.346], [-2.476, 3.815, 11.512], [-4.7, 6.413, 11.594], [-0.254, 1.202, 11.582], [-4.543, 4.29, 12.534], [-2.364, 1.733, 12.523], [-5.262, 1.594, 12.521], [-9.36, -2.008, 12.544], [-7.166, -4.541, 12.588], [-3.202, 7.707, 12.661], [-9.004, 0.683, 12.682], [-6.722, -1.946, 12.687], [-6.65, 6.538, 12.709], [-3.024, -0.865, 12.686], [-7.21, 3.946, 12.726], [-2.408, 10.11, 12.751], [-5.136, -0.497, 13.363], [-7.268, 1.864, 13.477], [-0.837, 3.183, 13.465], [-2.969, 5.656, 13.537], [-9.198, 4.314, 13.595], [-5.167, 7.998, 13.614], [-4.022, 2.548, 14.123], [-8.23, -1.03, 14.215], [-1.917, 0.161, 14.273], [-6.106, -3.498, 14.295], [-6.08, 4.968, 14.318], [-2.014, 8.582, 14.408], [-5.65, 1.118, 15.087], [-1.478, 4.742, 15.146], [-7.761, -4.877, 15.184], [-3.619, 7.162, 15.228], [-3.644, -1.185, 15.203], [-7.699, 3.502, 15.231], [-2.021, 2.245, 15.178], [-4.041, 4.569, 15.209], [-6.211, -1.401, 15.214], [-8.282, 0.963, 15.277], [-10.362, 3.428, 15.317], [-6.2, 7.016, 15.323], [-1.57, 6.767, 16.196], [-5.662, 3.155, 16.151], [-3.708, 9.238, 16.212], [-7.832, 5.577, 16.203], [-3.637, 0.86, 16.145], [-7.814, -2.811, 16.171], [-2.559, 3.806, 16.903], [-6.731, 0.198, 16.882], [-4.688, 6.17, 16.936], [-8.844, 2.578, 16.935], [-4.718, -2.184, 16.918], [-0.532, 1.43, 16.922], [-9.296, -2.019, 17.855], [-5.114, 1.588, 17.844], [-3.063, 7.619, 17.84], [-7.194, 3.985, 17.829], [-3.088, -0.766, 17.844], [-7.231, -4.398, 17.847], [-4.59, 4.115, 17.898], [-8.772, 0.516, 17.896], [-6.722, 6.576, 17.904], [-2.548, 10.195, 17.903], [-6.734, -1.848, 17.906], [-2.549, 1.766, 17.911], [-2.997, 5.562, 18.82], [-7.147, 1.934, 18.822], [-5.098, 7.991, 18.819], [-9.235, 4.367, 18.815], [-5.105, -0.46, 18.848], [-0.912, 3.155, 18.844], [-4.034, 2.54, 19.598], [-8.207, -1.049, 19.588], [-6.124, 4.96, 19.554], [-1.953, 8.577, 19.55], [-6.125, -3.454, 19.577], [-1.958, 0.138, 19.578], [-1.509, 4.773, 20.485], [-5.664, 1.135, 20.511], [-3.595, 7.167, 20.485], [-7.749, 3.55, 20.485], [-3.58, -1.276, 20.514], [-7.734, -4.881, 20.493], [-4.108, 4.614, 20.541], [-8.266, 1.016, 20.552], [-6.184, 7.014, 20.552], [-10.342, 3.404, 20.545], [-6.184, -1.404, 20.584], [-1.997, 2.187, 20.562], [-1.562, 6.859, 21.462], [-5.721, 3.195, 21.473], [-3.626, 9.22, 21.493], [-7.796, 5.591, 21.499], [-3.636, 0.78, 21.504], [-7.82, -2.808, 21.473], [-2.624, 3.783, 22.186], [-6.784, 0.214, 22.251], [-4.708, 6.187, 22.217], [-8.83, 2.601, 22.233], [-4.694, -2.24, 22.248], [-0.496, 1.379, 22.221]]}, "structure_relaxed_in_r2scan": {"lattice_angstrom": [[-2.085, 10.835, 0.0], [-8.341, -7.223, 0.0], [-4.79, 0.336, 39.789]], "species": ["Ni", "Ni", "Ni", "Ni", "Ni", "Ni", "Ni", "Ni", "Ni", "Ni", "Ni", "Ni", "Si", "Si", "Si", "Si", "Si", "Si", "Si", "Si", "Si", "Si", "Si", "Si", "Ni", "Ni", "Ni", "Ni", "Ni", "Ni", "Ni", "Ni", "Ni", "Ni", "Ni", "Ni", "S", "S", "S", "S", "S", "S", "S", "Cd", "Cd", "Cd", "Cd", "Cd", "Cd", "S", "S", "S", "S", "S", "S", "S", "Cd", "Cd", "Cd", "Cd", "Cd", "Cd", "Cd", "S", "S", "S", "S", "S", "S", "S", "Cd", "Cd", "Cd", "Cd", "Cd", "Cd", "Cd", "S", "S", "S", "S", "S", "S", "S", "Cd", "Cd", "Cd", "Cd", "Cd", "Cd", "Cd", "S", "S", "S", "S", "S", "S", "S", "Cd", "Cd", "Cd", "Cd", "Cd", "Cd", "Cd", "S", "S", "S", "S", "S", "S", "S", "Cd", "Cd", "Cd", "Cd", "Cd", "Cd", "Cd", "S", "S", "S", "S", "S", "S", "S", "Cd", "Cd", "Cd", "Cd", "Cd", "Cd", "Cd", "S", "S", "S", "S", "S", "S", "S", "S", "Ni", "Ni", "Ni", "Ni", "Ni", "Ni", "Ni", "Ni", "Ni", "Ni", "Ni", "Ni", "Si", "Si", "Si", "Si", "Si", "Si", "Si", "Si", "Si", "Si", "Si", "Si", "Ni", "Ni", "Ni", "Ni", "Ni", "Ni", "Ni", "Ni", "Ni", "Ni", "Ni", "Ni", "Si", "Si", "Si", "Si", "Si", "Si", "Si", "Si", "Si", "Si", "Si", "Si", "Ni", "Ni", "Ni", "Ni", "Ni", "Ni", "Ni", "Ni", "Ni", "Ni", "Ni", "Ni", "Si", "Si", "Si", "Si", "Si", "Si", "Si", "Si", "Si", "Si", "Si", "Si", "Ni", "Ni", "Ni", "Ni", "Ni", "Ni", "Ni", "Ni", "Ni", "Ni", "Ni", "Ni", "Si", "Si", "Si", "Si", "Si", "Si", "Si", "Si", "Si", "Si", "Si", "Si"], "cartesian_positions_angstrom": [[-4.552, -2.304, -16.704], [-6.635, 0.055, -16.661], [-8.672, -5.981, -16.606], [-4.548, 6.138, -16.685], [-2.412, 3.648, -16.643], [-8.669, 2.45, -16.652], [-4.033, 8.657, -16.576], [-8.19, -3.451, -16.529], [-8.142, 4.996, -16.58], [-6.062, 2.602, -16.567], [-1.934, 6.204, -16.573], [-4.029, 0.235, -16.514], [-6.609, -2.043, -15.703], [-6.582, 6.511, -15.69], [-4.456, 4.106, -15.69], [-2.358, 10.005, -15.597], [-8.67, 0.409, -15.57], [-2.329, 1.585, -15.554], [-3.506, -1.418, -14.88], [-7.507, -5.099, -14.864], [-3.411, 7.061, -14.923], [-1.327, 4.595, -14.865], [-5.595, 0.968, -14.82], [-7.589, 3.386, -14.861], [-3.027, 3.24, -14.193], [-5.071, 5.731, -14.197], [-5.158, -2.734, -14.144], [-7.136, -0.508, -14.146], [-9.195, 2.053, -14.076], [-0.808, 0.76, -13.996], [-5.54, 3.071, -14.055], [-7.556, 5.471, -14.008], [-3.569, 9.052, -13.986], [-7.648, -3.056, -13.931], [-1.484, 6.594, -13.973], [-3.509, 0.627, -13.909], [-4.113, 2.369, -12.478], [-6.351, -1.665, -12.464], [-6.162, 5.785, -12.242], [-8.568, -4.761, -12.374], [-2.161, -0.502, -12.366], [-8.492, 2.237, -11.963], [-2.121, 6.144, -11.891], [-4.214, 7.63, -11.665], [-6.299, -4.016, -11.352], [-6.3, 3.338, -11.344], [-2.22, 3.697, -11.297], [-8.2, -0.181, -11.224], [0.038, 0.08, -11.184], [-4.191, -0.007, -9.121], [-6.251, -3.654, -8.882], [-4.225, 7.326, -9.04], [-6.222, 3.584, -8.843], [-2.158, 3.627, -8.789], [-8.284, -0.063, -8.718], [-0.025, 0.022, -8.708], [-2.181, 6.095, -8.081], [-6.196, 6.024, -8.065], [-6.088, -1.19, -8.047], [-8.322, 2.389, -8.042], [-4.184, 2.225, -8.039], [-8.376, -4.751, -8.021], [-2.246, -1.14, -8.053], [-8.341, -4.816, -5.5], [-2.085, 6.019, -5.5], [-6.256, -1.204, -5.5], [-8.341, 2.408, -5.5], [-2.085, -1.204, -5.5], [-4.17, 2.408, -5.5], [-6.256, 6.019, -5.5], [-6.256, -3.612, -4.666], [-8.341, 0.0, -4.666], [-4.17, 0.0, -4.666], [-6.256, 3.612, -4.666], [0.0, 0.0, -4.666], [-2.085, 3.612, -4.666], [-4.17, 7.223, -4.666], [-6.256, -3.612, -2.112], [-8.341, 0.0, -2.112], [-4.17, 0.0, -2.112], [-6.256, 3.612, -2.112], [0.0, 0.0, -2.112], [-2.085, 3.612, -2.112], [-4.17, 7.223, -2.112], [-8.341, -4.816, -1.277], [-2.085, 6.019, -1.277], [-6.256, -1.204, -1.277], [-8.341, 2.408, -1.277], [-2.085, -1.204, -1.277], [-4.17, 2.408, -1.277], [-6.256, 6.019, -1.277], [-8.341, -4.816, 1.277], [-2.085, 6.019, 1.277], [-6.256, -1.204, 1.277], [-8.341, 2.408, 1.277], [-2.085, -1.204, 1.277], [-4.17, 2.408, 1.277], [-6.256, 6.019, 1.277], [-6.256, -3.612, 2.112], [-8.341, 0.0, 2.112], [-4.17, 0.0, 2.112], [-6.256, 3.612, 2.112], [0.0, 0.0, 2.112], [-2.085, 3.612, 2.112], [-4.17, 7.223, 2.112], [-6.256, -3.612, 4.666], [-8.341, 0.0, 4.666], [-4.17, 0.0, 4.666], [-6.256, 3.612, 4.666], [0.0, 0.0, 4.666], [-2.085, 3.612, 4.666], [-4.17, 7.223, 4.666], [-8.341, -4.816, 5.5], [-2.085, 6.019, 5.5], [-6.256, -1.204, 5.5], [-8.341, 2.408, 5.5], [-2.085, -1.204, 5.5], [-4.17, 2.408, 5.5], [-6.256, 6.019, 5.5], [-4.11, 2.421, 8.003], [-6.253, -1.182, 8.021], [-6.229, 6.031, 8.033], [-8.391, 2.412, 8.065], [-8.38, -4.853, 8.073], [-2.117, 6.024, 8.079], [-2.044, -1.264, 8.084], [-6.248, 3.6, 8.666], [-4.138, -0.011, 8.706], [-6.283, -3.63, 8.736], [-8.367, 0.005, 8.886], [-2.069, 3.635, 8.944], [-4.164, 7.203, 9.06], [-0.022, -0.022, 9.113], [-2.052, 8.762, 11.104], [-6.059, 3.153, 11.177], [-5.881, -3.393, 11.245], [-3.806, 0.442, 11.228], [-7.99, -0.728, 11.344], [-2.492, 3.796, 11.519], [-4.693, 6.404, 11.578], [-0.247, 1.216, 11.588], [-4.586, 4.266, 12.581], [-2.386, 1.714, 12.575], [-5.245, 1.554, 12.524], [-9.362, -2.01, 12.569], [-7.162, -4.52, 12.618], [-3.18, 7.703, 12.656], [-8.967, 0.687, 12.697], [-6.712, -1.926, 12.693], [-6.624, 6.56, 12.729], [-2.977, -0.884, 12.682], [-7.253, 4.014, 12.721], [-2.406, 10.134, 12.77], [-5.095, -0.529, 13.344], [-7.254, 1.916, 13.438], [-0.836, 3.181, 13.446], [-2.974, 5.654, 13.504], [-9.219, 4.336, 13.6], [-5.138, 7.994, 13.617], [-4.036, 2.536, 14.103], [-8.232, -1.02, 14.207], [-1.925, 0.148, 14.287], [-6.107, -3.477, 14.299], [-6.083, 4.966, 14.311], [-2.001, 8.569, 14.397], [-5.648, 1.118, 15.064], [-1.472, 4.744, 15.141], [-7.764, -4.86, 15.192], [-3.6, 7.15, 15.231], [-3.647, -1.19, 15.197], [-7.707, 3.514, 15.22], [-2.023, 2.244, 15.168], [-4.035, 4.562, 15.19], [-6.21, -1.378, 15.208], [-8.253, 0.98, 15.269], [-10.358, 3.42, 15.329], [-6.194, 7.021, 15.328], [-1.552, 6.778, 16.196], [-5.67, 3.147, 16.147], [-3.708, 9.23, 16.214], [-7.826, 5.581, 16.207], [-3.65, 0.85, 16.159], [-7.805, -2.793, 16.179], [-2.566, 3.801, 16.886], [-6.728, 0.205, 16.877], [-4.684, 6.158, 16.922], [-8.84, 2.577, 16.932], [-4.722, -2.188, 16.914], [-0.543, 1.426, 16.917], [-9.306, -2.01, 17.856], [-5.126, 1.6, 17.858], [-3.061, 7.616, 17.85], [-7.192, 3.985, 17.841], [-3.079, -0.782, 17.863], [-7.23, -4.406, 17.845], [-4.591, 4.105, 17.907], [-8.768, 0.516, 17.911], [-6.712, 6.56, 17.921], [-2.544, 10.188, 17.913], [-6.734, -1.844, 17.933], [-2.559, 1.763, 17.925], [-3.005, 5.557, 18.814], [-7.15, 1.939, 18.829], [-5.089, 7.979, 18.814], [-9.228, 4.361, 18.812], [-5.097, -0.451, 18.838], [-0.912, 3.158, 18.829], [-4.04, 2.538, 19.613], [-8.218, -1.048, 19.598], [-6.115, 4.95, 19.57], [-1.946, 8.573, 19.558], [-6.13, -3.458, 19.576], [-1.948, 0.149, 19.58], [-1.516, 4.771, 20.471], [-5.667, 1.134, 20.515], [-3.591, 7.161, 20.481], [-7.743, 3.547, 20.493], [-3.579, -1.274, 20.493], [-7.745, -4.878, 20.476], [-4.104, 4.607, 20.549], [-8.268, 1.015, 20.559], [-6.192, 7.015, 20.541], [-10.339, 3.401, 20.538], [-6.187, -1.404, 20.57], [-2.003, 2.197, 20.555], [-1.561, 6.852, 21.49], [-5.716, 3.191, 21.504], [-3.628, 9.22, 21.488], [-7.813, 5.602, 21.494], [-3.637, 0.776, 21.506], [-7.83, -2.799, 21.467], [-2.621, 3.78, 22.197], [-6.786, 0.205, 22.26], [-4.714, 6.191, 22.216], [-8.836, 2.6, 22.241], [-4.692, -2.234, 22.233], [-0.5, 1.378, 22.207]]}}], "notes_on_the_results": {"notes": ["in cell 1 the two interfaces together are rich in the semiconductor's anions, as the search could choose among a face's endings and add atoms; a real contact with fewer to draw on could have another barrier", "the search could add or remove atoms at the chemical potentials given, as if from a reservoir, and the interface energy includes what that gained; had the two crystals been their only source, with pure elements left over, the same cells would give 2.27 J/m², or less if those elements reacted in turn", "the calculated gap is 0.2 to 0.4 eV narrower than the measured one"]}, "run_times": ["structure search with the learned potential PET-MAD, 4 runs (200 to 237 atoms): 1,064 to 1,585 s each on 16 vCPUs (AMD EPYC).", "r²SCAN relaxation in our DFT code (237 atoms): 326 s on 60 vCPUs (Intel Xeon).", "r²SCAN single point in our DFT code (237 atoms): 2,531 s on 60 vCPUs (Intel Xeon)."]}